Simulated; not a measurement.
{"formula": "LiNbO3", "space_group": "R3c", "property": "a dopant's or impurity's charge states, levels and formation energy", "of": {"defect": "Bi on Li's site"}, "series": ["Guests on Li's site in LiNbO3 (R3c)", "Bi on Li's site in different crystals"], "results": {"r²SCAN": {"method": {"name": "r²SCAN supercell at one k-point, searched from several starting structures in PBEsol, corrected for its size, and set against HSE06's band edges, with the energies of the states that are stable or nearly so from a larger supercell of 190 atoms", "program": "VASP 6.6.1 for the supercells and the alignment of the band edges, and our DFT code for the host's permittivities, gap in HSE06 and competing phases, with our own scripts for the search, the relaxations and the size correction", "known_error": "As it's run here, against 16 measured levels of s and p elements on a site (12 in Si or Ge), this method was 0.09 eV off on average, or 7% of the gap (34% at worst), where guessing mid-gap is 31% off. That passed our mark. It gave no value for 2 more. The tests of the method as it's run here weren't blind: the calculation, and our rules for which values count, were refined after results on those cases had been seen, though nothing was fitted to them. Formation energies were checked only for 8 interstitial 3d metals in Si, and were 0.43 eV (16%) from measured ones on average, and mostly too low.", "formation_energies": "They are VASP's, all lowered by 0.17 eV, which is our DFT code's difference from it on single points at a charge of +2, each with its own elements. That is because VASP's PAW files here are lighter."}, "values": {"host_band_gap_in_HSE06_eV": 5.03, "stable_charges": [4, 2], "further_charges_may_be_stable": true, "transition_levels": [{"charges": "+4/+2", "above_valence_band_eV": 1.92, "below_conduction_band_eV": 3.12}], "formation_energy_with_fermi_level_at_valence_band_top_eV": {"+4": -9.08, "+3": -7.02, "+2": -5.25}, "formation_energy_with_fermi_level_in_mid_gap_eV": -0.22, "growth_for_these_energies": {"favours_the_defect": "most", "chemical_potentials_from_elements_at_0_K_eV": {"Bi": 0.0, "Li": -2.58}, "in_equilibrium_with": ["elemental Bi", "solid BiNbO₄ from the Materials Project", "solid LiNb₃O₈ from the Materials Project"]}, "capture_of_a_carrier": {"charge_before": 4, "captures": "electron", "zero_phonon_line_eV": 2.97, "relaxation_energy_eV": 1.11, "mean_phonon_energy_meV": 70, "huang_rhys_factor": 15.9, "classical_barrier_to_nonradiative_capture_eV": 0.78, "emission_peak_if_radiative_eV": 1.86, "emission_width_at_300_K_eV": 0.7}}, "bader_charges": {"method": "Bader's partition of r²SCAN's density in our DFT code, on VASP's structures and spins, in units of e. They are usually much smaller than formal charges.", "by_the_cell's_charge": {"+4": {"guest": 2.61, "atom_that_it_replaces": 0.91, "nearest_neighbours": [{"element": "O", "count": 6, "mean_charge": -1.21, "in_the_perfect_crystal": -1.26}]}, "+2": {"guest": 2.03, "atom_that_it_replaces": 0.91, "nearest_neighbours": [{"element": "O", "count": 6, "mean_charge": -1.26, "in_the_perfect_crystal": -1.26}]}}}, "second_code": {"method": "Our DFT code repeated the stable states in r²SCAN as single points on VASP's structures and spins, with its own PAW files and its own energies of the elements. It then searched each for a lower electronic state, with the spin free and the atoms held. The structures, the band edges, any change in a larger supercell and any hydrogen-like estimate are taken from the first calculation, so those aren't checked.", "levels_above_valence_band": {"(+4/+2)": {"VASP_eV": 1.92, "dft_eV": 1.96, "difference_as_percent_of_the_gap": 0.8}}, "formation_energy_from_the_elements_in_mid_gap": {"VASP_eV": 2.54, "dft_eV": 2.37, "difference_as_percent": -6.7}, "search_by_charge": {"+4": "It found no state more than 0.05 eV lower.", "+2": "It found no state more than 0.05 eV lower."}}, "g0w0": {"method": "Our DFT code ran G₀W₀ from r²SCAN, without spin–orbit coupling, on the host's own cell, with a k-mesh of 3×3×3, and on the defect's closed shells, with the supercell's 80 sites and one k-point. A closed shell's quasiparticle gives the level with the atoms held, and our own code corrects that for the cell's size, taking its charge as a point. VASP's energy of the relaxation that follows is added where an electron leaves, and subtracted where one arrives. A level that takes several electrons at once is the mean of its steps. These levels weren't converged in the cell's size or checked against measurements, and a d or f level can depend strongly on the functional from which G₀W₀ starts.", "host's_gap_eV": 5.3, "levels": {"(+4/+2)": {"r²SCAN's_level_as_percent_of_HSE06's_gap": 38, "G₀W₀'s_level_above_its_valence_band_eV": 1.87, "as_percent_of_its_gap": 35, "steps": [{"from_charge": 4, "to_charge": 3, "G₀W₀'s_level_with_the_atoms_held_eV": 3.2, "r²SCAN's_relaxation_energy_eV": 1.11, "change_in_a_larger_supercell_eV": -0.04}, {"from_charge": 2, "to_charge": 3, "G₀W₀'s_level_with_the_atoms_held_eV": 0.92, "r²SCAN's_relaxation_energy_eV": 0.84, "change_in_a_larger_supercell_eV": -0.07}]}}}}, "HSE06": {"method": {"name": "HSE06 supercell at one k-point, with the atoms relaxed from where r²SCAN left them after a search in PBEsol, and corrected for its size, with r²SCAN's changes of energy in a larger supercell of 190 atoms", "program": "Our DFT code, after the semilocal runs in VASP 6.6.1, with our own scripts for the search, the relaxations and the size correction", "known_error": "As it's run here, against 18 measured levels of s and p elements on a site (13 in Si or Ge), this method was 0.08 eV off on average, or 9% of the gap (36% at worst), and mostly too high, where guessing mid-gap is 32% off. That passed our mark. The tests of the method as it's run here weren't blind: the calculation, and our rules for which values count, were refined after results on those cases had been seen, though nothing was fitted to them."}, "values": {"host_band_gap_eV": 5.13, "stable_charges": null, "transition_levels": [{"charges": "+4/+2", "above_valence_band_eV": 1.94, "below_conduction_band_eV": 3.19}, {"charges": "+2/+1", "above_valence_band_eV": null, "below_conduction_band_eV": null}, {"charges": "+1/0", "above_valence_band_eV": null, "below_conduction_band_eV": null}]}, "second_code": {"method": "For a random sample, VASP repeated this study in HSE06 with its own PAW files, from the same structures of r²SCAN's, which it relaxed. It shares the host's gap, the step from the supercell's k-point to the valence-band top, the permittivity and r²SCAN's changes in a larger supercell. It tried only the spins that r²SCAN had, and made no search for a lower state.", "levels_above_valence_band": {"(+4/+2)": {"dft_eV": 1.94, "VASP_eV": 1.85, "difference_as_percent_of_the_gap": -1.6}}}}, "DD-RSH-CAM": {"method": {"name": "DD-RSH-CAM supercell at one k-point, with the atoms relaxed from where r²SCAN left them after a search in PBEsol, and corrected for its size, with r²SCAN's changes of energy in a larger supercell of 190 atoms", "program": "Our DFT code, after the semilocal runs in VASP 6.6.1, with our own scripts for the search, the relaxations and the size correction", "known_error": "As it's run here, against 16 measured levels of s and p elements on a site (13 in Si or Ge), this method was 0.10 eV off on average, or 10% of the gap (42% at worst), and mostly too high, where guessing mid-gap is 31% off. That passed our mark. It gave no value for 2 more. The tests of the method as it's run here weren't blind: the calculation, and our rules for which values count, were refined after results on those cases had been seen, though nothing was fitted to them."}, "values": {"host_band_gap_eV": 6.19, "stable_charges": null, "transition_levels": [{"charges": "+4/+2", "above_valence_band_eV": 2.73, "below_conduction_band_eV": 3.47}, {"charges": "+2/+1", "above_valence_band_eV": null, "below_conduction_band_eV": null}, {"charges": "+1/0", "above_valence_band_eV": null, "below_conduction_band_eV": null}]}, "second_code": {"method": "For a random sample, VASP repeated this study in DD-RSH-CAM with its own PAW files, from the same structures of r²SCAN's, which it relaxed. It shares the host's gap, the step from the supercell's k-point to the valence-band top, the permittivity and r²SCAN's changes in a larger supercell. It tried only the spins that r²SCAN had, and made no search for a lower state.", "levels_above_valence_band": {"(+4/+2)": {"dft_eV": 2.73, "VASP_eV": 2.56, "difference_as_percent_of_the_gap": -2.7}}}}}, "agreement": "This defect has no settled list of stable charges in HSE06 or DD-RSH-CAM, so the functionals aren't compared on those, or on whether it has donor or acceptor levels. The one level that can be compared is (+4/+2): r²SCAN, HSE06 and DD-RSH-CAM put it 38%, 38% and 44% of the way up their gaps, and differ by 6% of the gap. Levels that aren't settled in HSE06 and DD-RSH-CAM are left out of this comparison, and may differ more. These results aren't independent: the hybrids start from r²SCAN's structures and spins, or from each other's, and try no other charge, and r²SCAN takes HSE06's band edges.", "formation_energy_from_the_elements_in_mid_gap": {"about": "The guest comes from its element at 0 K, and any atom that it replaces returns to its own, so no compound limits their chemical potentials. The Fermi level is in the middle of HSE06's gap, and each method has its own lowest charge there. The elements have r²SCAN's structures and magnetic orders in each method, but for weak moments and moves worth under 0.05 eV, and any change that r²SCAN found in a larger supercell is added in each. Unless it's noted otherwise, the r²SCAN and rev-vdW-DF2 values are VASP's, shifted by our DFT code's difference from it on single points in r²SCAN. The HSE06 value comes from the same code and supercells as its levels, with no dispersion forces. The rev-vdW-DF2 value comes from single points in VASP on r²SCAN's structures and spins, at each charge within 0.5 eV of the lowest in r²SCAN. HSE06's and rev-vdW-DF2's formation energies haven't been checked against measurements.", "r²SCAN": {"program": "VASP, shifted towards our DFT code", "charge": 2, "energy_eV": 2.37}, "HSE06": {"no_value": "It isn't settled in this method."}, "rev-vdW-DF2": {"program": "VASP, shifted towards our DFT code", "charge": 2, "energy_eV": 2.3}, "agreement": {"on_the_sign": "they agree", "spread_eV": 0.07, "spread_as_percent_of_the_mean_size": 3}}, "explaining_quantities": {"about": "These are for the first supercell, and the charges that came out stable, except those whose energy is only an estimate. Each functional relaxes from the last one's structure, and stops once it's predicted to gain under 8 meV more (16 in r²SCAN, after its first step), so distances may be a few hundredths of an Å off its own minimum, or still the last one's. One k-point can split bonds that should be equal, by as much as 6% for a soft centre in a narrow gap, and so a splitting of that size doesn't show a real distortion. A guest's move off its site may be false too. Orbitals are Kohn–Sham ones at the supercell's one k-point, which misses the band edges, and count from that functional's own valence-band top with no correction for the cell's charge, so they aren't transition levels. The nearest atoms needn't all be bonded.", "host_band_edges_on_r²SCAN's_structure_with_the_mean_potentials_aligned": {"r²SCAN": {"valence_band_top_eV": 0.0, "conduction_band_bottom_eV": 3.94}, "HSE06": {"valence_band_top_eV": -0.71, "conduction_band_bottom_eV": 4.32}}, "host_static_permittivity_in_r²SCAN_principal_values": [24.3, 39.6, 39.6], "r²SCAN": {"moments_and_shares": "within VASP's atomic spheres", "nearest_atoms_of_the_replaced_atom_Å": {"O": [2.03, 2.03, 2.03, 2.23, 2.23, 2.23]}, "by_charge": {"+4": {"nearest_atoms_Å": {"O": [2.07, 2.07, 2.07, 2.16, 2.16, 2.17]}, "guest_off_its_site_Å": 0.05, "largest_move_of_a_host_atom_Å": 0.24, "the_cell's_moment_μB": 0, "highest_filled_orbital": {"eV": -0.08, "percent_on_the_guest": 0}, "lowest_empty_orbital": {"eV": 2.28, "percent_on_the_guest": 26}}, "+2": {"nearest_atoms_Å": {"O": [2.25, 2.25, 2.25, 2.37, 2.38, 2.38]}, "guest_off_its_site_Å": 0.33, "largest_move_of_a_host_atom_Å": 0.32, "the_cell's_moment_μB": 0, "highest_filled_orbital": {"eV": 0.98, "percent_on_the_guest": 18}, "lowest_empty_orbital": {"eV": 3.8, "percent_on_the_guest": 0}}}}, "HSE06": {"moments_and_shares": "Hirshfeld's and Voronoi's, in our DFT code", "nearest_atoms_of_the_replaced_atom_Å": {"O": [2.06, 2.06, 2.06, 2.24, 2.25, 2.25]}, "by_charge": {"+4": {"is_settled": false, "nearest_atoms_Å": {"O": [2.05, 2.05, 2.05, 2.14, 2.14, 2.14]}, "guest_off_its_site_Å": 0.01, "largest_move_of_a_host_atom_Å": 0.22, "the_cell's_moment_μB": 0, "highest_filled_orbital": {"eV": -0.07, "percent_on_the_guest": 0}, "lowest_empty_orbital": {"eV": 3.54, "percent_on_the_guest": 24}}, "+2": {"is_settled": false, "nearest_atoms_Å": {"O": [2.26, 2.26, 2.27, 2.37, 2.37, 2.37]}, "guest_off_its_site_Å": 0.28, "largest_move_of_a_host_atom_Å": 0.28, "the_cell's_moment_μB": 0, "highest_filled_orbital": {"eV": 1.1, "percent_on_the_guest": 18}, "lowest_empty_orbital": {"eV": 5.08, "percent_on_the_guest": 0}}}}, "DD-RSH-CAM": {"moments_and_shares": "Hirshfeld's and Voronoi's, in our DFT code", "nearest_atoms_of_the_replaced_atom_Å": {"O": [2.08, 2.08, 2.08, 2.25, 2.26, 2.26]}, "by_charge": {"+4": {"is_settled": false, "nearest_atoms_Å": {"O": [2.03, 2.03, 2.03, 2.11, 2.11, 2.11]}, "guest_off_its_site_Å": 0.03, "largest_move_of_a_host_atom_Å": 0.22, "the_cell's_moment_μB": 0, "highest_filled_orbital": {"eV": -0.04, "percent_on_the_guest": 0}, "lowest_empty_orbital": {"eV": 4.97, "percent_on_the_guest": 25}}, "+2": {"is_settled": false, "nearest_atoms_Å": {"O": [2.26, 2.26, 2.26, 2.35, 2.35, 2.35]}, "guest_off_its_site_Å": 0.26, "largest_move_of_a_host_atom_Å": 0.26, "the_cell's_moment_μB": 0, "highest_filled_orbital": {"eV": 1.36, "percent_on_the_guest": 21}, "lowest_empty_orbital": {"eV": 6.14, "percent_on_the_guest": 0}}}}}, "structure": {"host": {"relaxed_in": "r²SCAN", "relaxed_by": "our DFT code", "cell": {"a": 5.138, "c": 13.884}, "sites": [["Li", "6a", 0, 0, 0], ["Nb", "6a", 0, 0, 0.2181], ["O", "18b", 0.0448, 0.3435, 0.2812]], "starting_structure": "a measured one from the Crystallography Open Database"}, "defect_in_r²SCAN": {"supercell_vectors_Å": [[-5.138, -8.899, 0.0], [-10.275, 0.0, 0.0], [-5.138, -2.966, -9.256]], "the_16_nearest_atoms_from_the_guest_by_charge_Å": {"+4": [["O", 1.92, 0.08, -0.76], ["O", -1.02, 1.63, -0.76], ["O", -0.9, -1.7, -0.76], ["O", 0.92, 1.24, 1.52], ["O", 0.62, -1.41, 1.52], ["O", -1.53, 0.17, 1.52], ["Nb", 0.0, 0.01, 3.17], ["Nb", -2.74, 1.64, 0.72], ["Nb", -0.05, -3.19, 0.73], ["Nb", 2.79, 1.56, 0.72], ["O", 1.56, -2.82, -0.66], ["O", 1.65, 2.77, -0.65], ["O", -3.23, 0.05, -0.66], ["O", 1.0, -1.34, -2.96], ["O", 0.66, 1.54, -2.97], ["O", -1.67, -0.2, -2.98]], "+2": [["O", -1.16, 1.86, -0.47], ["O", 2.2, 0.07, -0.47], ["O", -1.04, -1.94, -0.47], ["O", 0.95, 1.24, 1.79], ["O", 0.61, -1.44, 1.79], ["O", -1.56, 0.19, 1.79], ["O", 0.66, 1.51, -2.62], ["O", 0.97, -1.33, -2.62], ["O", -1.64, -0.19, -2.63], ["O", 1.63, 2.77, -0.38], ["O", 1.58, -2.8, -0.38], ["O", -3.21, 0.03, -0.39], ["Nb", -2.68, 1.61, 1.02], ["Nb", -0.05, -3.13, 1.02], ["Nb", 2.74, 1.52, 1.02], ["Nb", 0.0, 0.0, 3.33]]}}}, "notes": {"on all the methods": ["Charges from +4 to +2 were calculated, in a supercell of 80 atoms whose images lie 10.3 Å apart. There, at one mean-value k-point, away from Γ, VASP relaxed 25 defect structures with PBEsol, and then, with r²SCAN, the best at each charge that the defect held. A relaxation stops, often at its first step in the second functional, once it is predicted to gain under 4 meV more in the first or 8 meV in the second (16 after its first step), and that gain is counted. One that runs out of steps may have up to 50 meV left. The size correction (after Kumagai and Oba) uses a static permittivity of 24 to 40 by axis. Of the structures in PBEsol, 12 began from random distortions, at charges of +4, +3 and +2. Where PBEsol left other forms near the best there, the lowest few were relaxed in r²SCAN too. That stage found no clearly lower state that is counted.", "Spin–orbit coupling is left out, and could move a level in the 6p shell of Bi by half an eV or more, though hardly one in its 6s shell.", "Only the nearest neighbours are listed, so longer bonds may be left out.", "Every value leaves out spin–orbit coupling, which in r²SCAN narrows the host's gap by 0.04 eV (1%).", "The host was relaxed with its symmetry kept. On a coarser k-mesh that both codes took, VASP's gap with the supercell's PAW files differs from our DFT code's in HSE06 by −0.108 eV (−2.2%), and in DD-RSH-CAM by −0.125 eV (−2.1%). The conduction-band bottom is set by our DFT code's gap, so depths below it from VASP's cells would change by as much against VASP's own.", "DD-RSH-CAM's share of exact exchange comes from the electronic permittivity in r²SCAN, and wasn't made self-consistent. Fitted to the screening in the random-phase approximation on r²SCAN's bands, its inverse range is 1.40 Å⁻¹.", "The search can still miss a lower structure. In 91 settled defects of a random sample, twelve further random starting structures at each charge that they held lowered the least energy at some Fermi level by over 0.1 eV in 11, in r²SCAN's first supercell. The median of those falls was 0.4 eV (17% of the gap), and the largest 1.9 eV. Counting unstable charges too, 27 of 424 states fell by over 0.1 eV. This record's values include no such further random structures.", "To scale any error here, 0.1 eV is 2% of this crystal's gap in HSE06. The tests and other runs of ours that the methods' notes cite mostly used earlier builds of the programs."], "on r²SCAN": ["Aligned by the mean electrostatic potential, HSE06's valence-band top lies 0.71 eV below r²SCAN's, and its conduction-band bottom 0.38 eV above r²SCAN's, whose gap is 3.94 eV with the supercell's settings. Unless it is said below, a deep level stays put while those edges move, so its depth changes by that edge's shift.", "With r²SCAN, VASP also relaxed the states that are stable or nearly so in a larger supercell, of 190 atoms whose images lie 13.7 Å apart, and corrected them likewise. That changed their energies by +0.18 eV at +4, +0.14 eV at +3 and +0.07 eV at +2. The results include those changes, while the structures and the relaxation that follows a capture are the first cell's. Any other charge takes the change of the nearest one that was repeated. Counting from the valence-band top, the first cell alone gave (+4/+2) at 1.97 eV; (+2/+1) not settled; (+1/0) not settled.", "The level (+4/+2) takes more than one electron at once (negative U), and there the charge +3 lies 0.14 eV higher. It isn't known whether the defect can turn negative.", "At a charge of +4, it has 6 O at 2.07 to 2.17 Å, where Li had 6 O at 2.05 to 2.24 Å. At a charge of +2, it has 6 O at 2.25 to 2.38 Å, where Li had 6 O at 2.05 to 2.24 Å, and lies 0.3 Å off the site.", "At a charge of +4 the defect can capture an electron from the conduction-band bottom, which frees 2.97 eV. The atoms then move, by 2.8 amu^½ Å in mass-weighted distance, and give 1.11 eV to phonons, so the emission peaks at 1.86 eV. Of that relaxation, 0.28 eV is the correction for the cell's size, mostly for the ions' polarisation beyond it. The motion and its forces are only those within the cell. By the forces that set off that motion, the phonons' mean energy is 70 meV, and so the Huang–Rhys factor is 16. That makes the band 0.66 eV wide at half its height in the cold, and 0.70 eV at 300 K. The two states' parabolas cross 0.78 eV up, which is the classical barrier to capture without light. Any error in HSE06's gap passes into these energies. This capture is at the level (+4/+3), 2.06 eV above the valence-band top and 2.97 eV below the conduction-band bottom. That isn't among the levels above, since the state at a charge of +3 misses being stable by 0.14 eV where it comes nearest. In that state, with one unpaired electron and 70% of the atoms' spin on three O and one Bi, it has 6 O at 2.17 to 2.28 Å, where Li had 6 O at 2.05 to 2.24 Å. Stiff modes rule the phonons' mean energy, so the Huang–Rhys factor is a lower bound. The electron is taken from its band's edge, though by this method it first traps itself in this crystal, by 0.37 eV, which would lower the zero-phonon line by as much. In our tests of an earlier version of this method in GaN, emission peaks were 0.15 to 0.9 eV too low, or 4 to 26% of its gap.", "These further numbers aren't settled. With a calculated band mass of 1.1 free-electron masses, a hydrogen-like model would bind the electron at a charge of +1 by roughly 0.053 eV.", "Whether a charge more negative than +2 is stable isn't known, since that turns on an energy that this method can't give.", "These numbers aren't settled, and are only for information. With the Fermi level at the valence-band top, the formation energy came out at −0.27 eV or less at a charge of +1 and 4.75 eV or less at 0. A bound isn't a run's energy, but that of the next charge with a weakly bound carrier added.", "O₂ is taken as no richer than at 1000 K and 1 bar, and all else is at 0 K. With the Fermi level less than 2.62 eV above the valence-band top its energy is below zero, so it would form until it had pushed the Fermi level back.", "The size correction reaches 1.8 eV in the first supercell, so the energy at a charge of +4 is less sure. In such a compound of Nb, HSE06's gap may be too wide as well as too narrow, and the levels' depths err with it. The edges' error also passes into the formation energies of charged states, and of those with a shallow or localised carrier.", "The chemical potentials rest on energies at 0 K in r²SCAN, by our DFT code, of the elements, the host and any competing phases, each relaxed within its symmetry and searched for lower magnetic states in small cells. Those phases were picked from lists of known and predicted crystals by earlier calculations and learned potentials' estimates, so one may have been missed. Unmeasured cells that seem to be only the host with a little of the guest weren't counted."], "on HSE06": ["Our DFT code then relaxed the perfect cell and three of the defect's structures in HSE06, on the same lattice. The perfect cell's atoms moved by up to 0.06 Å, which gained 0.96 eV, and the defect's structures were given the same moves beforehand. The valence-band top and the gap of 5.13 eV are HSE06's by our DFT code for the crystal's own cell, whose atoms were relaxed likewise, but on a k-mesh and with its symmetry kept. That widened the gap by 0.10 eV.", "The study in r²SCAN has these doubts. Whether a charge more negative than +2 is stable isn't known, since that turns on an energy that this method can't give. The hybrid started only from its structures, so a level beside a charge of +1 and 0 isn't settled here either.", "At each structure's end our DFT code searched for a lower electronic state, with the net spin free. The atoms were held in that search, so it can miss a state that is lower only once they have moved. For the states that count it found none more than 0.03 eV lower.", "With r²SCAN, VASP also relaxed the states that are stable or nearly so in a larger supercell, of 190 atoms whose images lie 13.7 Å apart, and corrected them likewise. That changed their energies by +0.18 eV at +4, +0.14 eV at +3 and +0.07 eV at +2. HSE06 wasn't run in that cell, and its energies at those charges are given the same changes. Any other charge takes the change of the nearest one that was repeated.", "As the Fermi level rises through the gap, the defect's charge seems to go from +4 to +2, then +1, then 0. (+4/+2) lies 1.94 eV above the valence-band top and 3.19 eV below the conduction-band bottom. It takes more than one electron at once (negative U), and there the charge +3 lies 0.25 eV higher. (+2/+1) isn't settled: at a charge of +1, its electron might trap itself in so polar a crystal, and no distortion that would trap it was calculated. (+1/0) isn't settled: at a charge of +1, its electron might trap itself in so polar a crystal, and no distortion that would trap it was calculated. It isn't known whether the defect can turn negative.", "Counting from the valence-band top, the study from r²SCAN's energies, in HSE06's gap of 5.03 eV on r²SCAN's structure, has (+4/+2) at 1.91 eV; (+2/+1) not settled; (+1/0) not settled. Not all of that study's levels are settled.", "At a charge of +4, it has 6 O at 2.05 to 2.14 Å, where Li had 6 O at 2.09 to 2.26 Å. At a charge of +2, it has 6 O at 2.26 to 2.37 Å, where Li had 6 O at 2.09 to 2.26 Å, and lies 0.3 Å off the site.", "The defect's own relaxation in HSE06 gained 0.20 eV at +4, 0.11 eV at +3 and 0.08 eV at +2.", "The following capture's numbers are only for information, and aren't settled, since one of its two states isn't counted as stable. At a charge of +4 the defect can capture an electron from the conduction-band bottom, which frees 2.95 eV. The atoms then move, by 3.1 amu^½ Å in mass-weighted distance, and give 1.24 eV to phonons, so the emission peaks at 1.71 eV. Of that relaxation, 0.29 eV is the correction for the cell's size, mostly for the ions' polarisation beyond it. The motion and its forces are only those within the cell. By the forces that set off that motion, the phonons' mean energy is 70 meV, and so the Huang–Rhys factor is 18. That makes the band 0.69 eV wide at half its height in the cold, and 0.74 eV at 300 K. The two states' parabolas cross 0.59 eV up, which is the classical barrier to capture without light. Any error in HSE06's gap passes into these energies. This capture is at the level (+4/+3), 2.18 eV above the valence-band top and 2.95 eV below the conduction-band bottom. That isn't among the levels above, since the state at a charge of +3 misses being stable by 0.25 eV where it comes nearest. In that state, with one unpaired electron and 73% of the atoms' spin on one Bi and three O, it has 6 O at 2.16 to 2.27 Å, where Li had 6 O at 2.09 to 2.26 Å.", "In such a compound of Nb, HSE06's gap may be too wide as well as too narrow, and the levels' depths err with it."], "on DD-RSH-CAM": ["Our DFT code then relaxed the perfect cell and three of the defect's structures in DD-RSH-CAM, on the same lattice. The perfect cell's atoms moved by up to 0.08 Å, which gained 1.75 eV, and the defect's structures were given the same moves beforehand. The valence-band top and the gap of 6.19 eV are DD-RSH-CAM's by our DFT code for the crystal's own cell, whose atoms were relaxed likewise, but on a k-mesh and with its symmetry kept. That widened the gap by 0.16 eV. DD-RSH-CAM's share of exact exchange falls from 100% at short range to 20% at long range, which is the inverse of the crystal's electronic permittivity, and is half way between at 0.3 Å. Where a band edge is made of d levels whose shell isn't full, DD-RSH-CAM's gap can be far too wide: by 1 to 3 eV in the monoxides from MnO to NiO (Liu et al., 2020, J. Phys.: Condens. Matter 32, 015502). In our tests it is 0.7 eV too wide in TiO₂, whose shell is empty, and in LiCoO₂, whose cobalt has no moment, it is 6.5 eV where HSE06 gives 4.2.", "The study in r²SCAN has these doubts. Whether a charge more negative than +2 is stable isn't known, since that turns on an energy that this method can't give. The hybrid started only from its structures, so a level beside a charge of +1 and 0 isn't settled here either.", "At each structure's end our DFT code searched for a lower electronic state, with the net spin free. The atoms were held in that search, so it can miss a state that is lower only once they have moved. For the states that count it found none more than 0.03 eV lower.", "With r²SCAN, VASP also relaxed the states that are stable or nearly so in a larger supercell, of 190 atoms whose images lie 13.7 Å apart, and corrected them likewise. That changed their energies by +0.18 eV at +4, +0.14 eV at +3 and +0.07 eV at +2. DD-RSH-CAM wasn't run in that cell, and its energies at those charges are given the same changes. Any other charge takes the change of the nearest one that was repeated.", "As the Fermi level rises through the gap, the defect's charge seems to go from +4 to +2, then +1, then 0. (+4/+2) lies 2.73 eV above the valence-band top and 3.47 eV below the conduction-band bottom. It takes more than one electron at once (negative U), and there the charge +3 lies 0.33 eV higher. (+2/+1) isn't settled: at a charge of +1, its electron might trap itself in so polar a crystal, and no distortion that would trap it was calculated. (+1/0) isn't settled: at a charge of +1, its electron might trap itself in so polar a crystal, and no distortion that would trap it was calculated. It isn't known whether the defect can turn negative.", "Counting from the valence-band top, the study from r²SCAN's energies, in HSE06's gap of 5.0 eV, has (+4/+2) at 1.91 eV; (+2/+1) not settled; (+1/0) not settled. That puts (+4/+2) 3.12 eV below HSE06's conduction-band bottom. Not all of that study's levels are settled.", "At a charge of +4, it has 6 O at 2.03 to 2.11 Å, where Li had 6 O at 2.10 to 2.27 Å. At a charge of +2, it has 6 O at 2.26 to 2.35 Å, where Li had 6 O at 2.10 to 2.27 Å, and lies 0.3 Å off the site.", "The defect's own relaxation in DD-RSH-CAM gained 0.42 eV at +4, 0.23 eV at +3 and 0.16 eV at +2.", "The following capture's numbers are only for information, and aren't settled, since one of its two states isn't counted as stable. At a charge of +4 the defect can capture an electron from the conduction-band bottom, which frees 3.14 eV. The atoms then move, by 3.2 amu^½ Å in mass-weighted distance, and give 1.47 eV to phonons, so the emission peaks at 1.67 eV. Of that relaxation, 0.21 eV is the correction for the cell's size, mostly for the ions' polarisation beyond it. The motion and its forces are only those within the cell. By the forces that set off that motion, the phonons' mean energy is 73 meV, and so the Huang–Rhys factor is 20. That makes the band 0.77 eV wide at half its height in the cold, and 0.82 eV at 300 K. The two states' parabolas cross 0.48 eV up, which is the classical barrier to capture without light. Any error in DD-RSH-CAM's gap passes into these energies. This capture is at the level (+4/+3), 3.05 eV above the valence-band top and 3.14 eV below the conduction-band bottom. That isn't among the levels above, since the state at a charge of +3 misses being stable by 0.33 eV where it comes nearest. In that state, with one unpaired electron and 77% of the atoms' spin on three O and one Bi, it has 6 O at 2.16 to 2.25 Å, where Li had 6 O at 2.10 to 2.27 Å."]}, "run_times": ["HSE06 single point, with a search for lower states, in our DFT code, 2 runs (80 atoms): 359 to 846 s each on 8 vCPUs (AMD EPYC, Intel Xeon).", "HSE06 relaxation, with a search for lower states, in our DFT code, 4 runs (80 atoms): 281 to 2,105 s each on 8 vCPUs (AMD EPYC, Intel Xeon).", "HSE06 band edges of the host in our DFT code (10 atoms): 14 s on 16 vCPUs (AMD EPYC).", "HSE06 relaxation of the host's own cell in our DFT code (10 atoms): 31 s on 8 vCPUs (AMD EPYC).", "HSE06 band edges of the host in our DFT code (10 atoms): 104 s on 8 vCPUs (Intel Xeon).", "DD-RSH-CAM single point, with a search for lower states, in our DFT code, 2 runs (80 atoms): 384 to 626 s each on 8 vCPUs (AMD EPYC).", "DD-RSH-CAM relaxation, with a search for lower states, in our DFT code, 4 runs (80 atoms): 386 to 2,179 s each on 8 vCPUs (AMD EPYC, Intel Xeon).", "DD-RSH-CAM band edges of the host in our DFT code (10 atoms): 30 s on 16 vCPUs (AMD EPYC).", "DD-RSH-CAM relaxation of the host's own cell in our DFT code (10 atoms): 57 s on 8 vCPUs (AMD EPYC).", "DD-RSH-CAM band edges of the host in our DFT code (10 atoms): 84 s on 8 vCPUs (Intel Xeon).", "HSE06 single point of a reference in our DFT code, 2 runs (1 to 2 atoms): 10 to 30 s each on 8 vCPUs (AMD EPYC).", "r²SCAN single point, with a search for lower states, in our DFT code, 3 runs (80 atoms): 29 to 64 s each on 8 vCPUs (AMD EPYC).", "r²SCAN single point of a reference in our DFT code, 2 runs (1 to 2 atoms): 3 to 5 s each on 8 vCPUs (AMD EPYC).", "G₀W₀ of the host in our DFT code (10 atoms): 11 s on 16 vCPUs (AMD EPYC).", "G₀W₀ of a doped supercell in our DFT code, 2 runs (80 atoms): 48 to 51 s each on 16 vCPUs (AMD EPYC)."]}